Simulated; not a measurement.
{"formula": "ThOTe", "space_group": "P4/nmm", "property": "an insulator's optical gap, which is its quasiparticle gap less the exciton's binding", "method": {"name": "G₀W₀ with the Wannier–Mott model, starting from the crystal as relaxed in r²SCAN", "program": "dft", "as_run": ["Optical gap by G₀W₀, with the Wannier–Mott model in place of the Bethe–Salpeter equation, in the DFT code, from r²SCAN's states on its structure from r²SCAN. Spin–orbit coupling, phonons and the ions' screening are left out. G₀W₀'s gap includes the effect of the self-energy's off-diagonal terms."], "by_quantity": ["optical gap: G₀W₀ and the Wannier–Mott model, for the lowest exciton, which may be dark or indirect; with the binding by the Wannier–Mott model"], "in_general": "The lowest singlet exciton's binding energy is taken off G₀W₀'s gap from r²SCAN. Spin–orbit coupling, phonons and the ions' screening are left out. The result missed 45 measured optical gaps above 3 eV by 0.4 eV on average, against HSE06's 0.8. It averaged 0.3 eV too low above 5 eV. Those tests extrapolated the basis, where this calculation takes the DFT code's correction for it, and their errors needn't hold where compact d or f levels form a band edge. None of these tests had the self-energy's off-diagonal terms. The DFT code calculates the quasiparticle levels and solves the equation. Our own scripts extrapolate both in k-points, apply the DFT code's correction for the incomplete basis and the effect of its off-diagonal terms, subtract the binding from the gap, and use the Wannier–Mott formula for an exciton that is too wide.", "caveats": ["No parameter was fitted to measurement, but r²SCAN is G₀W₀'s usual start here because it came nearest to measured gaps in tests, which may have included this crystal."]}, "caution": "Some of these results are doubtful; see the notes after them.", "structure": {"origin_choice": 2, "cell": {"a": 4.041, "c": 8.969}, "sites": [["Th", "2c", 0.25, 0.25, 0.1466], ["O", "2a", 0.75, 0.25, 0], ["Te", "2c", 0.25, 0.25, 0.6724]], "relaxed_in": "r²SCAN", "starting_structure": "a measured one from the Crystallography Open Database"}, "values": {"optical_gap_by_G₀W₀_and_the_Wannier–Mott_model_in_eV": "1.75 (with the binding by the Wannier–Mott model)", "energy_of_the_lowest_direct_exciton_by_G₀W₀_and_the_Wannier–Mott_model_in_eV": 1.75, "excess_of_the_least_direct_gap_over_the_band_gap_by_G₀W₀_before_the_exciton_in_eV": 0, "binding_energy_of_the_exciton_that_the_optical_gap_counts_in_eV": "0.05 (by the Wannier–Mott model)", "band_gap_by_G₀W₀_before_the_exciton_in_eV": 1.8, "is_found_to_have_a_dark_or_weak_lowest_exciton_with_no_bright_line_within_0.4_eV_(counted_as_no_if_its_brightness_isn't_calculated)": false}, "notes_on_the_results": {"notes": ["Optical gap by G₀W₀, with the Wannier–Mott model in place of the Bethe–Salpeter equation, in the DFT code, from r²SCAN's states on its structure from r²SCAN. Spin–orbit coupling, phonons and the ions' screening are left out. G₀W₀'s gap includes the effect of the self-energy's off-diagonal terms.", "Band gap by G₀W₀: 1.80 eV, direct, at Γ. Other k-points, in another valley or along a flat band, lie so near an edge in energy that whether the gap is direct is too close to tell. Taken at face value, the conduction band is 0.05 eV higher at Z than at Γ. The band gap includes −0.03 eV from the DFT code's correction for its incomplete basis, and −0.07 eV from the self-energy's off-diagonal terms, which let the bands mix. The exciton's binding energy is calculated without either.", "The bands' curvature at r²SCAN's least direct gap suggests an exciton with a radius of 19 Å, too wide for the equation's k-meshes, so the equation wasn't tried. The Wannier–Mott model stands in, with r²SCAN's masses and an electronic permittivity of 8.15 by perturbation theory. It gives a binding energy of 0.05 eV. The exciton's brightness isn't calculated.", "Optical gap: 1.75 eV, with a numerical error of about 0.25 eV. That error's share from the basis isn't measured for this crystal, but is taken as 40% of G₀W₀'s correction for it, and at least 0.25 eV.", "r²SCAN can mix the empty f levels of Th with the d levels, which the off-diagonal terms can undo. Any remark on the bands' order is for the states before they mix.", "The compact f levels of Th converge very slowly with the basis in GW, so where they form a band edge, the gap rests on the DFT code's correction for that basis, and may be off by a few tenths of an eV. Spin–orbit coupling narrows r²SCAN's gap by 0.30 eV, which isn't included.", "The self-energy's off-diagonal terms, which G₀W₀ usually leaves out, are included here. They change its band gap by −0.07 eV, and that figure may be off by an amount that isn't measured for this crystal. But for Th their effect is less sure, and may be overstated."], "on_the_method": {"caveats": ["The bands' curvature at r²SCAN's least direct gap suggests an exciton with a radius of 19 Å, too wide for the equation's k-meshes, so the equation wasn't tried. The Wannier–Mott model stands in, with r²SCAN's masses and an electronic permittivity of 8.15 by perturbation theory. It gives a binding energy of 0.05 eV.", "The compact f levels of Th converge very slowly with the basis in GW, so where they form a band edge, the gap rests on the DFT code's correction for that basis, and may be off by a few tenths of an eV.", "The self-energy's off-diagonal terms, which G₀W₀ usually leaves out, are included here. They change its band gap by −0.07 eV, and that figure may be off by an amount that isn't measured for this crystal. But for Th their effect is less sure, and may be overstated."], "uncertainty_of_the_calculation": {"optical gap": "0.25 eV"}}}, "run_times": {"this_calculation": ["G₀W₀@r²SCAN quasiparticle energies with their ground state, 2 runs (6 atoms, 366 bands, 100 eV screening cutoff): 45 s (75 k-points) and 61 s (50 k-points) on 4 vCPUs (AMD EPYC).", "G₀W₀@r²SCAN quasiparticle energies without the basis correction, with their ground state (6 atoms, 75 k-points, 366 bands, 100 eV screening cutoff): 36 s on 4 vCPUs (AMD EPYC).", "G₀W₀@r²SCAN quasiparticle energies with the basis correction, with their ground state (6 atoms, 75 k-points, 251 bands, 100 eV screening cutoff): 34 s on 4 vCPUs (AMD EPYC).", "G₀W₀@r²SCAN quasiparticle energies with the basis correction and off-diagonal terms, with their ground state (6 atoms, 75 k-points, 305 bands, 100 eV screening cutoff): 2.4 min on 16 vCPUs (Intel Xeon).", "r²SCAN single point with band energies, 2 runs (6 atoms): 8 s (64 k-points, bands at 16 k-points) and 11 s (294 k-points, bands at 53 k-points) on 4 vCPUs (AMD EPYC).", "r²SCAN DFPT permittivity and Born charges with their ground state (6 atoms, 294 k-points, 1,176-point k-mesh for the field's response in a reduced basis, 2,592-point k-mesh for the sum of the electric susceptibility): 2.2 min on 16 vCPUs (Intel Xeon).", "r²SCAN+SOC single point with band energies (6 atoms, 64 k-points, with a search for the band edges over many further k-points): 6 s on 16 vCPUs (AMD EPYC).", "Together these used 88 vCPU-minutes."]}}